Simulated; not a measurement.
{"material": "amorphous Al₄₄Nb₂₉Hf₂₇ oxide", "nominal_atomic_percent": {"Al": 15.04, "Hf": 9.23, "Nb": 9.91, "O": 65.81}, "how_its_cells_were_made": "The learned potential PET-MAD-S 1.6 cooled 6 melts of about 100 atoms (starting temperature 4100 to 4400 K) at 90 to 96 K/ps, with its pressure corrected to DFT's, to 45% of their starting temperature, and then to 300 K in a few ps. VASP, in r²SCAN+rVV10 without spin, then relaxed each glass's atoms and volume at 0 K. Springs kept the hot anions from pairing. So fast a quench leaves more disorder than a real glass has, and the composition may really crystallise or unmix.", "cell": "Number 5 of 6. One cell's values scatter about the glass's.", "atoms_in_the_cell": {"Al": 16, "Hf": 9, "Nb": 10, "O": 67}, "structure": {"method": "A learned potential's quench, last relaxed in r²SCAN+rVV10 by our DFT code.", "cubic_cell_side_angstrom": 10.828, "positions_angstrom": {"Al": [[3.77, 8.08, 8.7], [3.82, 4.9, 2.87], [8.41, 1.79, 1.63], [8.85, 9.31, 0.86], [5.71, 3.72, 7.23], [3.16, 2.77, 5.18], [3.51, 2.92, 0.46], [6.65, 6.51, 2.09], [6.58, 5.0, 4.31], [8.85, 7.3, 7.9], [1.18, 7.79, 5.45], [10.31, 9.92, 5.95], [6.88, 9.42, 2.66], [7.17, 5.48, 9.85], [10.08, 10.68, 2.78], [1.33, 9.0, 2.44]], "Hf": [[9.6, 7.43, 3.72], [0.42, 1.85, 5.4], [3.79, 10.07, 0.8], [7.06, 9.34, 5.68], [2.99, 5.53, 6.22], [9.63, 10.31, 8.89], [1.27, 1.95, 2.14], [6.33, 8.38, 10.42], [6.01, 6.76, 7.28]], "Nb": [[10.1, 4.81, 0.62], [6.35, 1.53, 4.25], [4.14, 8.01, 3.84], [9.31, 4.25, 3.62], [2.27, 3.02, 8.2], [7.45, 1.15, 7.14], [10.63, 4.75, 6.78], [0.72, 8.15, 10.11], [2.0, 10.67, 7.55], [6.08, 1.69, 10.2]], "O": [[0.98, 7.77, 3.68], [5.82, 5.16, 5.89], [7.72, 8.04, 1.4], [6.01, 10.4, 4.02], [5.27, 2.99, 0.35], [10.63, 2.96, 3.69], [10.29, 0.19, 4.53], [8.69, 1.24, 8.52], [1.12, 6.28, 6.5], [1.86, 8.83, 0.74], [1.08, 10.75, 2.53], [4.2, 8.53, 10.45], [7.72, 7.58, 6.57], [7.9, 9.64, 10.07], [6.26, 6.28, 0.34], [4.8, 0.36, 10.18], [8.81, 3.63, 1.82], [0.51, 3.48, 0.72], [10.06, 5.72, 2.35], [1.32, 9.46, 6.11], [5.43, 8.09, 5.54], [7.86, 0.72, 5.28], [8.77, 9.92, 6.97], [3.42, 4.49, 4.53], [2.01, 1.38, 8.92], [1.98, 2.02, 4.04], [3.13, 3.62, 9.71], [5.57, 8.27, 8.51], [9.31, 5.64, 7.62], [10.18, 8.16, 5.52], [0.92, 9.98, 8.95], [1.62, 3.75, 6.14], [3.41, 9.61, 7.84], [2.98, 7.34, 5.28], [6.47, 2.54, 6.13], [6.25, 4.97, 8.41], [7.6, 7.04, 9.13], [3.91, 3.63, 7.02], [10.02, 5.55, 4.88], [10.83, 6.52, 10.77], [3.97, 6.53, 7.66], [5.72, 9.75, 1.27], [2.86, 1.3, 0.95], [3.29, 9.37, 2.84], [4.62, 2.11, 4.41], [2.96, 3.77, 1.87], [7.81, 6.08, 3.48], [6.19, 2.34, 8.44], [6.25, 10.62, 7.19], [10.16, 8.89, 2.29], [7.77, 1.56, 0.04], [2.1, 7.58, 9.11], [3.5, 6.64, 2.81], [5.81, 7.84, 2.94], [2.44, 1.5, 6.44], [8.07, 8.8, 4.01], [9.86, 3.14, 6.18], [8.3, 10.57, 2.07], [10.11, 1.36, 1.82], [8.64, 4.67, 10.28], [0.66, 4.05, 8.42], [10.27, 9.68, 10.76], [0.03, 0.54, 6.99], [10.09, 8.24, 8.61], [6.89, 1.87, 2.57], [7.67, 3.62, 4.31], [5.6, 5.1, 2.85]]}}, "density": {"method": "The volume that VASP's r²SCAN+rVV10 gave after the learned potential's quench.", "known_error": "It was 4% from the measured density (root mean square) in 45 oxide glasses and dense films.", "g_per_cm3": 5.28}, "thermal_conductivity": {"method": "Calculated by the harmonic theory of Allen and Feldman, in r²SCAN+rVV10 without spin, by our plane-wave PAW DFT code. That relaxed the cell's atoms again at its volume, to 0.003 eV/Å, and found its force constants by perturbation theory, at 500 eV and Γ. They were interpolated to 4×4×4 wavevectors, with the long-ranged forces of the Born charges. A mode's diffusivity sums its couplings to the others by the heat flux, and we gave that sum's delta function a Gaussian's standard deviation of 1.3 meV, which is four spacings of the lower half of the modes. The modes have Bose–Einstein statistics, and the structure is frozen at every temperature. Anharmonicity, the long free paths of sound waves, any electrons' heat and a film's interfaces are left out.", "known_error": "It usually reads low, and it failed its check on films. For about 55 bulk oxide glasses at room temperature, it gave a median 0.8 of the measured value, and 0.65 to 1.1 for eight in ten. About a quarter of those were measured as diffusivities, which we multiplied by our own heat capacities. For 19 oxide and nitride films the median was 0.8 too, but that range was 0.5 to 1.6, and it predicted the changes between one laboratory's films no better than assuming none. In–Zn and In–Ga–Zn oxides read 0.45 to 0.75, and no oxide of Hf or Zr could be checked. Other temperatures are nearly unchecked, and the cold values can be much lower still, as Si₃N₄'s was at 100 K.", "at_300_k_w_per_m_k": 0.797, "along_x_y_and_z_at_300_k_w_per_m_k": [0.791, 0.815, 0.785], "by_temperature_w_per_m_k": {"100 K": 0.342, "150 K": 0.502, "200 K": 0.628, "250 K": 0.724, "300 K": 0.797, "400 K": 0.892, "500 K": 0.948, "600 K": 0.982}}, "dielectric_response": {"method": "Perturbation theory in r²SCAN+rVV10 by our DFT code, on a shifted 2×2×2 mesh, with the ions' part from the harmonic modes at Γ. One soft mode can dominate that part in a cell.", "known_error": "These weren't themselves checked against measurements. In 356 oxide cells both constants were a median 2% above those of a method in VASP, whose static constant erred by about 25% against measured oxides. That one was 1.6 to 1.8 times too high for five of nine films with much La or Zr, and only 0.4 to 0.6 of the four highest measured constants, those of Nb₂O₅, SrTa₂O₆, LaLuO₃ and a bismuth borate.", "electronic_dielectric_constant": 3.7, "static_dielectric_constant": 13.2, "mean_born_charges_e": {"Al": 3.07, "Hf": 4.79, "Nb": 5.09, "O": -2.14}}, "run_times": ["r²SCAN+rVV10 relaxation, perturbation theory with a field and Allen–Feldman sums in our DFT code (102 atoms): 637 s on 16 vCPUs (AMD EPYC)."]}